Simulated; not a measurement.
{"formula": "AgZn2GaO4", "space_group": "I-42m", "property": "Seebeck coefficient against doping and temperature", "of": {"carriers": "holes"}, "method": {"name": "Boltzmann equation at a constant relaxation time, on HSE06's bands with spin–orbit coupling, as our own script fitted them to its levels and r²SCAN's", "program": "The DFT code and BoltzTraP2 26.3.1", "known_error": "In our tests on 16 doped crystals with gaps under 1 eV in r²SCAN, it missed 66 measured coefficients by 20 μV/K in the median, and nine in ten by under 70."}, "notes": ["BoltzTraP2 interpolated the bands from 137 k-points that symmetry leaves distinct, and misses further points near the edges by about 2 meV.", "Each mass is that of one parabolic band with as many holes and the same conductivity or Seebeck coefficient.", "The values without an axis are for grains of all orientations side by side.", "While one sign of carrier conducts, the coefficient depends on how the relaxation time changes with energy, and not on its length. The second set of values has scattering in proportion to the density of states, which in doped crystals missed measurements by more, nearly always falling short, and sometimes had the wrong sign.", "Doping only moves the Fermi level in the static crystal's bands, which is crude at 10²¹ per cm³. Phonon drag and polarons are left out, and whether the crystal can be so doped or so heated isn't calculated.", "The remaining notes are on the crystal's structure and ground state.", "r²SCAN puts Cu's and Ag's filled d levels too high, so such a compound's gap is typically 0.8 to 1.5 eV too narrow, and can close."], "caution": "Some of these results are doubtful; see the notes after them.", "values": {"net_doping_per_cm3": [1e+18, 1e+19, 1e+20, 1e+21], "seebeck_coefficient_microvolt_per_K": {"300 K": [734, 536, 341, 166], "600 K": [819, 621, 423, 228], "900 K": [849, 653, 454, 256]}, "seebeck_coefficient_with_scattering_by_density_of_states_microvolt_per_K": {"300 K": [643, 446, 252, 96], "600 K": [765, 567, 371, 188], "900 K": [599, 623, 428, 236]}, "seebeck_coefficient_by_axis_microvolt_per_K": {"a": {"300 K": [735, 537, 342, 167], "600 K": [820, 622, 424, 229], "900 K": [851, 654, 456, 258]}, "c": {"300 K": [729, 531, 336, 163], "600 K": [814, 616, 418, 223], "900 K": [836, 643, 444, 245]}}, "conductivity_over_relaxation_time_1e18_per_ohm_m_s": {"300 K": [0.0085, 0.085, 0.84, 7.6], "600 K": [0.0065, 0.065, 0.65, 6.2], "900 K": [0.0054, 0.054, 0.54, 5.2]}, "conductivity_over_relaxation_time_by_axis_1e18_per_ohm_m_s": {"a": {"300 K": [0.011, 0.11, 1.1, 9.8], "600 K": [0.0084, 0.084, 0.84, 8.0], "900 K": [0.007, 0.07, 0.7, 6.7]}, "c": {"300 K": [0.0037, 0.037, 0.36, 3.2], "600 K": [0.0027, 0.027, 0.27, 2.6], "900 K": [0.0022, 0.022, 0.22, 2.1]}}, "undoped_seebeck_coefficient_microvolt_per_K": {"900 K": -778}, "undoped_seebeck_coefficient_with_scattering_by_density_of_states_microvolt_per_K": {"900 K": -834}, "undoped_seebeck_coefficient_by_axis_microvolt_per_K": {"a": {"900 K": -747}, "c": {"900 K": -842}}, "undoped_conductivity_over_relaxation_time_1e18_per_ohm_m_s": {"900 K": 0.00074}, "undoped_conductivity_over_relaxation_time_by_axis_1e18_per_ohm_m_s": {"a": {"900 K": 0.00074}, "c": {"900 K": 0.00073}}, "undoped_carriers_of_each_sign_per_cm3": {"900 K": 7000000000000000.0}, "fermi_level_below_the_valence_band_top_eV": {"300 K": [-0.15, -0.09, -0.03, 0.04], "600 K": [-0.37, -0.25, -0.13, 0.0], "900 K": [-0.61, -0.43, -0.25, -0.06]}, "conductivity_mass_in_electron_masses": {"300 K": [3.3, 3.3, 3.4, 3.7], "600 K": [4.3, 4.3, 4.3, 4.6], "900 K": [5.2, 5.2, 5.2, 5.5]}, "seebeck_mass_in_electron_masses": {"300 K": [6.4, 6.5, 6.5, 7.1], "600 K": [6.2, 6.2, 6.2, 6.1], "900 K": [5.3, 5.3, 5.3, 5.1]}, "highest_power_factor_over_relaxation_time_1e10_W_per_m_K2_s": {"300 K": 21, "600 K": 32, "900 K": 34}, "doping_at_that_power_factor_per_cm3": {"300 K": 1e+21, "600 K": 1e+21, "900 K": 1e+21}, "seebeck_coefficient_at_that_power_factor_microvolt_per_K": {"300 K": 166, "600 K": 228, "900 K": 256}, "gap_of_these_bands_eV": 1.6}, "structure": {"cell": {"a": 4.84, "c": 8.588}, "sites": [["Ag", "2a", 0, 0, 0], ["Zn", "4d", 0, 0.5, 0.25], ["Ga", "2b", 0, 0, 0.5], ["O", "8i", 0.2091, 0.2091, 0.3637]], "relaxed_in": "r²SCAN", "starting_structure": "a calculated one from the Alexandria database"}, "ground_state": {"method": "r²SCAN", "program": "dft", "energy_above_hull_meV_per_atom": 79, "magnetic_order": "none"}, "notes_on_the_results": {"notes": ["The bands are r²SCAN's, corrected by a fit to HSE06's own levels at 42 k-points. Near the edges the fit misses a point that is left out of it by about 2 meV, on average.", "The bands have a gap of 1.60 eV, against a gap of 0.43 eV in r²SCAN with spin–orbit coupling.", "Within 0.3 eV of their top, the valence bands have maxima at a point near k = (0.32, 0, 0.99) (4 valleys, in one spin–orbit branch) and at a point near k = (0.64, 0, 0) (4 valleys, in one spin–orbit branch, 0.04 eV lower). Here k is in the reciprocal axes of the conventional cell. Valleys with a barrier of under 15 meV between them count as one. Where the coupling parts the spins, a valley that is named for a point may lie beside it.", "At 900 K and light doping, the undoped crystal's own electrons and holes shrink the second set's values, which then hang on the gap.", "The undoped values hang on the gap, and the coefficient above all on the assumption that electrons and holes have the same relaxation time. At 900 K they hold only for a perfect crystal, since a real one's defects can outnumber so few carriers. At 900 K the coefficient can be tens of μV/K off, since the sums count no state over 18 kT from the Fermi level. At 300 and 600 K the gap is too wide for the sums to give them.", "The highest power factor is sought among the dopings of 10¹⁷ to 10²¹ per cm³ that give the coefficient the carriers' own sign, and leave the Fermi level within 0.5 eV of the gap. At 300, 600 and 900 K it is still rising at one of those limits."]}, "run_times": {"this_property": ["r²SCAN+SOC single point with band energies, 2 runs (8 atoms, 200 k-points): 13 s (bands at 50 k-points) and 15 s (bands at 100 k-points) on 16 vCPUs.", "r²SCAN+SOC single point with band energies, 5 runs (8 atoms, 200 k-points): from 13 s (bands at 16 k-points) to 34 s (bands at 8 k-points) on 4 vCPUs (Intel Xeon), summing to 2.0 min.", "Gaussian-process model of a hybrid's correction to the bands, 3 runs: 1 to 2 s each on 4 vCPUs (AMD EPYC), summing to 5 s.", "HSE06+SOC single point with band energies, 2 runs (8 atoms, 75 k-points, light settings): 97 s (bands at 18 k-points) and 2.0 min (bands at 12 k-points) on 16 vCPUs (AMD EPYC).", "BoltzTraP2, band interpolation and Boltzmann transport (8 atoms, 10 bands, 137 irreducible k-points): 10 s on 4 vCPUs (AMD EPYC).", "BoltzTraP2, band interpolation and search for valleys (8 atoms, 10 bands, 137 irreducible k-points): 4 s on 4 vCPUs (AMD EPYC).", "Together these used 74 vCPU-minutes."]}}